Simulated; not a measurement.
{"reaction": "PdCl2(PMe3)2 → PdCl2(PMe3) + PMe3", "what": "Loss of PMe3 from dichlorobis(trimethylphosphine)palladium as a neutral molecule, in the gas", "ligands": {"PMe3": "trimethylphosphine"}, "about": "Each species is calculated as one uncharged molecule in vacuum, in its lowest form found, whatever its form in a real solid, liquid or vapour. Molecules are chosen to fill series, and some have never been made.", "series": ["Loss of PMe3 from MCl2(PMe3)2 as a neutral molecule, in the gas"], "method": {"program": "The DFT code, in Gaussian basis sets, with all electrons and scalar relativity (X2C).", "structures": "Shapes, conformers and spins were searched with the learned potential OrbMol-v2. The lowest few of each spin were then relaxed in PBE0-D3(BJ), which also gave the harmonic vibrations. That used x2c-TZVPPall on C and H, and the energies' basis on other atoms.", "energies": "Single points on those structures, each with a search for lower electronic states, in x2c-TZVPPall (quadruple zeta from K on) with added diffuse functions, and with no counterpoise correction. Open shells are unrestricted, and so is a singlet where that lowers it. Each species has the spin that is lowest in ωB97M-V, which is the main method. ωB97M(2) is a double hybrid. Its second-order term can fail badly for a partly filled d shell, above all in the first row.", "CCSD(T)": "On restricted Hartree–Fock orbitals, in x2c-TZVPPall, plus MP2's change on going to x2c-QZVPPall with added diffuse functions. Hf to Hg instead have cc-pwCVTZ-PP and cc-pwCVQZ-PP, with core potentials. The valence is correlated, with any shells just under it, and the rest is frozen. It isn't extrapolated to a complete basis.", "thermal_terms": "An ideal gas at 1 bar, of rigid rotors with PBE0-D3(BJ)'s unscaled harmonic vibrations. The entropy of modes under about 100 cm⁻¹ is damped by Grimme's formula. Only one conformer counts, so entropies and free energies of floppy molecules are rough. All the methods share these terms, and the spin–orbit shift.", "charges_and_bond_orders": "Intrinsic charges and spin populations come from the DFT code's own form of intrinsic atomic orbitals, and bond orders are Wiberg–Mayer indices in similar orbitals.", "spin_orbit_coupling": "Its shift is that of self-consistent two-component PBE0, in a triple-zeta basis with spin–orbit core potentials on heavy atoms. A light degenerate radical has its first-order lowering instead, and a free F, Cl or Br atom has its hydride's shift plus that lowering (an atom's from the DFT code's built-in PBE atom)."}, "check_against_measurements": "This reaction counts as unchecked, as the check had too few cases like it. On 25 measured binding enthalpies of neutral ligands (mostly CO on transition metals, and amines and ethers on group 13), ωB97M-V is off by a mean of 13 kJ/mol (12%), and misses the marks that were set beforehand.", "check_of_the_search": "Of 139 random reactions that were searched again, with 2.5 times the effort and other random starts, 0 of 263 species and 2 of 32 saddles came out over 4 kJ/mol lower. The largest fall in a barrier was 41 kJ/mol (13%). The reaction enthalpies moved by a mean of 0.1 kJ/mol (0.04%). That leaves out 1 whose repeat hadn't ended.", "products_less_reactants": {"enthalpy_at_298_K_kJ_per_mol": {"ωB97M-V": 171.2, "PBE0-D3(BJ)": 177.0, "r²SCAN-D4": 173.2, "ωB97M(2)": 180.2, "CCSD(T)": 174.6}, "agreement": "The 5 values agree on its sign. They span 9 kJ/mol, or 5% of ωB97M-V's.", "its_parts_kJ_per_mol": {"ωB97M-V electronic energy": 178.1, "spin–orbit shift": 0.0, "PBE0-D3(BJ) zero-point energy": -5.5, "heating to 298 K": -1.3}, "PBE0-D3(BJ)_entropy_at_298_K_J_per_mol_K": 178, "ωB97M-V_Gibbs_energy_at_1_bar_kJ_per_mol": {"298 K": 118, "500 K": 81, "700 K": 43}, "D3(BJ)_dispersion's_part_of_PBE0's_value_kJ_per_mol": 23.9}, "the_broken_bond_in_PBE0-D3(BJ)": {"ligand": "PMe3", "distances_Å": {"Pd–P": 2.304}, "bond_order": 0.48, "relaxed_force_constant_N_per_m": 144, "ligand's_intrinsic_charge_e": 0.37, "ligand's_Bader_charge_e": 0.41, "electronic_energy_to_part_the_unrelaxed_fragments_kJ_per_mol": 213, "their_relaxation_afterwards_kJ_per_mol": {"the rest": -19, "the ligand": -11}}, "ceilings_on_the_rate": {"method": "A rough ceiling, as no path was searched: the equilibrium constant, times the rate at which the two products would rejoin if every collision of hard spheres 5 Å across did so, and at most kT/h. A barrier to rejoining, a change of spin or the need to line up makes the real rate lower, perhaps by powers of ten. It's the forward rate alone, in the high-pressure limit, so a small molecule at a reactor's pressure can be far slower, and a surface far faster. The rates aren't checked against measurements, and an error of 10 kJ/mol changes one 8-fold at 300 °C. The methods share their entropies, whose error can be tenfold too, and isn't in the spread.", "200 °C": {"log10_of_the_rate_per_s": {"ωB97M-V": 0.3, "PBE0-D3(BJ)": -0.4, "r²SCAN-D4": 0.0, "ωB97M(2)": -0.7, "CCSD(T)": -0.1}, "spread_across_methods_in_powers_of_ten": 1.0, "in_ωB97M-V": {"set_by": "the products' parting", "ΔH_kJ_per_mol": 169, "log10_of_the_prefactor_of_exp(−ΔH/RT)_per_s": 18.9}}, "300 °C": {"log10_of_the_rate_per_s": {"ωB97M-V": 3.6, "PBE0-D3(BJ)": 3.0, "r²SCAN-D4": 3.4, "ωB97M(2)": 2.7, "CCSD(T)": 3.3}, "spread_across_methods_in_powers_of_ten": 0.8, "in_ωB97M-V": {"set_by": "the products' parting", "ΔH_kJ_per_mol": 167, "log10_of_the_prefactor_of_exp(−ΔH/RT)_per_s": 18.8}}, "400 °C": {"log10_of_the_rate_per_s": {"ωB97M-V": 5.9, "PBE0-D3(BJ)": 5.4, "r²SCAN-D4": 5.7, "ωB97M(2)": 5.2, "CCSD(T)": 5.6}, "spread_across_methods_in_powers_of_ten": 0.7, "in_ωB97M-V": {"set_by": "the products' parting", "ΔH_kJ_per_mol": 165, "log10_of_the_prefactor_of_exp(−ΔH/RT)_per_s": 18.7}}}, "species": [{"species": "PdCl2(PMe3)2", "name": "dichlorobis(trimethylphosphine)palladium", "formula": "C6H18Cl2P2Pd", "spin": "singlet", "spins_tried": ["singlet", "triplet"], "starts_relaxed": {"by the learned potential": 38, "by DFT, until clearly higher": 4}, "in_PBE0-D3(BJ)": {"bonds_to_the_centre": [{"ligand": "Cl", "count": 2, "distances_Å": {"Pd–Cl": 2.303}, "bond_order": 0.45, "relaxed_force_constant_N_per_m": 172, "ligand's_intrinsic_charge_e": -0.57}, {"ligand": "PMe3", "count": 2, "distances_Å": {"Pd–P": 2.304}, "bond_order": 0.48, "relaxed_force_constant_N_per_m": 144, "ligand's_intrinsic_charge_e": 0.37}], "angles_degrees": {"Cl–Pd–Cl": [180], "Cl–Pd–P": [87, 93], "P–Pd–P": [180]}, "centre's_charge_e": {"intrinsic": 0.4, "Bader": 0.33}, "dipole_moment_D": 0.03, "highest_filled_level_eV": -6.44, "orbital_gap_eV": 5.02, "zero_point_energy_kJ_per_mol": 610.1, "entropy_at_298_K_J_per_mol_K": 584, "strongest_harmonic_infrared_bands_[cm⁻¹,km/mol]": [[759, 38], [858, 34], [966, 514], [1307, 80], [3055, 69]], "atoms_Å": "Pd 0.000 0.000 0.000; Cl -1.727 -0.197 -1.511; Cl 1.718 0.200 1.520; C 2.091 -2.686 -0.478; P 0.398 -2.269 0.021; C 0.229 -2.987 1.677; C -0.646 -3.315 -1.027; H 2.244 -2.386 -1.515; H 2.781 -2.127 0.153; H 2.274 -3.758 -0.380; H -0.802 -2.876 2.012; H 0.498 -4.045 1.674; H 0.878 -2.435 2.356; H -0.360 -4.364 -0.928; H -1.689 -3.183 -0.742; H -0.548 -2.997 -2.065; C -0.231 2.988 -1.677; P -0.394 2.268 -0.021; C -2.084 2.683 0.487; C 0.654 3.313 1.024; H -0.881 2.436 -2.355; H 0.800 2.880 -2.015; H -0.502 4.046 -1.671; H -2.231 2.379 1.523; H -2.777 2.124 -0.142; H -2.269 3.754 0.392; H 0.368 4.362 0.926; H 1.696 3.181 0.736; H 0.559 2.994 2.062"}}, {"species": "PdCl2(PMe3)", "name": "dichloro(trimethylphosphine)palladium", "formula": "C3H9Cl2PPd", "spin": "singlet", "spins_tried": ["singlet", "triplet"], "starts_relaxed": {"by the learned potential": 46, "by DFT, until clearly higher": 2}, "in_PBE0-D3(BJ)": {"bonds_to_the_centre": [{"ligand": "Cl", "count": 1, "distances_Å": {"Pd–Cl": 2.267}, "bond_order": 0.47, "relaxed_force_constant_N_per_m": 189, "ligand's_intrinsic_charge_e": -0.55}, {"ligand": "Cl", "count": 1, "distances_Å": {"Pd–Cl": 2.251}, "bond_order": 0.5, "relaxed_force_constant_N_per_m": 201, "ligand's_intrinsic_charge_e": -0.56}, {"ligand": "PMe3", "count": 1, "distances_Å": {"Pd–P": 2.159}, "bond_order": 0.83, "relaxed_force_constant_N_per_m": 248, "ligand's_intrinsic_charge_e": 0.68}], "angles_degrees": {"Cl–Pd–Cl": [174], "Cl–Pd–P": [89, 97]}, "centre's_charge_e": {"intrinsic": 0.43, "Bader": 0.33}, "dipole_moment_D": 6.37, "highest_filled_level_eV": -6.86, "orbital_gap_eV": 4.02, "zero_point_energy_kJ_per_mol": 309.1, "entropy_at_298_K_J_per_mol_K": 447, "strongest_harmonic_infrared_bands_[cm⁻¹,km/mol]": [[380, 57], [862, 18], [970, 66], [977, 159], [1311, 46]], "atoms_Å": "Pd 0.000 0.000 0.000; Cl 0.723 1.916 -0.972; Cl -0.500 -1.932 1.043; C -1.980 0.493 -2.575; P -1.978 0.391 -0.774; C -3.225 -0.844 -0.361; C -2.632 1.958 -0.166; H -1.294 1.280 -2.882; H -2.991 0.705 -2.929; H -1.641 -0.456 -2.989; H -3.315 -0.923 0.720; H -4.179 -0.545 -0.802; H -2.917 -1.815 -0.745; H -1.951 2.757 -0.453; H -3.626 2.128 -0.587; H -2.699 1.921 0.921"}}, {"species": "PMe3", "name": "trimethylphosphine", "formula": "C3H9P", "smiles": "CP(C)C", "spin": "singlet"}], "run_times": ["search over shapes, conformers and spins, with the learned potential OrbMol-v2, 3 runs (13 to 29 atoms): 17 to 348 s each on 4 vCPUs (AMD EPYC).", "PBE0-D3(BJ) relaxations and vibrations, in the DFT code (29 atoms): 1,283 s on 16 vCPUs (Intel Xeon).", "single points in four functionals, with PBE0's charges and bond orders, in the DFT code (29 atoms): 455 s on 16 vCPUs (AMD EPYC).", "PBE0-D3(BJ) relaxations and vibrations, in the DFT code (16 atoms): 437 s on 8 vCPUs (AMD EPYC).", "single points in four functionals, with PBE0's charges and bond orders, in the DFT code (16 atoms): 571 s on 8 vCPUs (AMD EPYC).", "PBE0-D3(BJ) relaxations and vibrations, in the DFT code (13 atoms): 23 s on 4 vCPUs (AMD EPYC).", "single points in four functionals, with PBE0's charges and bond orders, in the DFT code (13 atoms): 56 s on 4 vCPUs (AMD EPYC).", "PBE0 single points without and with spin–orbit coupling, in the DFT code, 2 runs (16 to 29 atoms): 36 to 66 s each on 8 vCPUs (AMD EPYC, Intel Xeon).", "CCSD(T) in a triple-zeta basis, and MP2 in a quadruple-zeta one, in the DFT code (29 atoms): 88 s on one H200.", "CCSD(T) in a triple-zeta basis, and MP2 in a quadruple-zeta one, in the DFT code, 2 runs (13 to 16 atoms): 18 to 591 s each on 16 vCPUs (AMD EPYC).", "PBE0 single points without and with spin–orbit coupling, in the DFT code (13 atoms): 5 s on 4 vCPUs (AMD EPYC).", "PBE0-D3(BJ) single points of the two unrelaxed fragments, in the DFT code (16 atoms): 68 s on 8 vCPUs (AMD EPYC)."]}